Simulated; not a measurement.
{"formula": "Mn6AlP4", "space_group": "P-6m2", "property": "altermagnetism and spin splitting", "method": {"name": "r²SCAN", "program": "dft", "known_error": "Its classing of a given order agreed with a second analysis for all 137 antiferromagnets in our tests, so it is as sure as the calculated order and structure."}, "notes": ["The remaining notes are on the crystal's structure and ground state.", "A non-collinear magnetic order, of which none was calculated, may be lower.", "r²SCAN can give a metal moments that are too large, or that the real one lacks, and can choose the wrong order."], "caution": "The crystal's structure or ground state is in some doubt; see the notes after the results.", "values": {"is_altermagnet": false, "largest_spin_moment_within_a_sphere_μB": 2.82}, "structure": {"cell": {"a": 6.967, "c": 3.3}, "sites": [["Mn", "3j", 0.533, 0.467, 0], ["Mn", "3k", 0.1978, 0.8022, 0.5], ["Al", "1a", 0, 0, 0], ["P", "1c", "1/3", "2/3", 0], ["P", "3k", 0.8227, 0.1773, 0.5]], "relaxed_in": "r²SCAN", "starting_structure": "a calculated one from the Alexandria database"}, "ground_state": {"method": "r²SCAN", "program": "dft", "energy_above_hull_meV_per_atom": 106, "magnetic_order": "antiferromagnetic", "kind_of_order_is_decided_in_this_method": false}, "notes_on_the_results": {"notes": ["In the calculated order, spins are parallel out to 2.69 Å, and opposed in 2/3 of the Mn1–Mn1 pairs at 2.79 Å and in none of the Mn2–Mn2 pairs at 2.83 Å. An element's sites are numbered as they come in the structure. The real crystal's pattern can be another.", "It isn't an altermagnet, since a translation takes one spin's atoms to the other's, which makes the two spins' bands the same at every k-point. None of the orders that were searched is one.", "The remaining notes are on the crystal's structure and ground state.", "The magnetic order is undecided, since the lowest states are too close to rank with confidence.", "In its magnetic order, a distortion strains the crystal by up to 0.5% and shifts atoms by up to 0.03 Å, which is averaged out in the structure that is given."]}}